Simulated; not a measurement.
{"formula": "RhBi2", "space_group": "P2_1/c", "property": "surface energy and work function", "of": {"face": "(1 0 0)", "termination": "Bi, with Rh at 0.77 Å beneath it as cut"}, "method": {"name": "r²SCAN on a slab", "program": "dft", "known_error": "In our r²SCAN tests, work functions were 0.2 eV too low on average and up to 0.7 (37 faces of 16 crystals), and five elements' mean surface energies within 21% of measurement; compounds' are untested."}, "notes": ["The surface stress is rough: in our test on one face of a metal, it went from 0.8 to 1.9 N/m with the mesh and the thickness.", "The cut breaks 8.3 Rh–Bi (2.77 Å) bonds per nm², for the two new faces together.", "The slab is bare and stoichiometric. A learned potential (PET-OMat) chose its cut and starting positions, from which r²SCAN relaxed it. A reconstruction may have been missed, and no other thickness was tried.", "The values leave out spin–orbit coupling."], "values": {"surface_energy_J_per_m2": 0.75, "work_function_eV": 4.41, "tensile_surface_stress_averaged_over_directions_N_per_m": 0.5, "outer_atoms_move_out_from_slab_middle_A": {"Bi": -0.1}}, "structure": {"cell": {"a": 6.95, "b": 6.859, "c": 7.005, "beta": 117.03}, "sites": [["Rh", "4e", 0.2289, -0.0009, 0.2148], ["Bi", "4e", 0.1532, 0.1419, 0.8294], ["Bi", "4e", 0.3532, 0.6406, 0.1284]], "relaxed_in": "r²SCAN", "starting_structure": "a measured one from the Crystallography Open Database", "slab": {"atoms": 24, "thickness_A": 12.4, "surface_cell": {"a": 6.86, "b": 7.01, "gamma": 90.0}}}, "ground_state": {"method": "r²SCAN", "program": "dft", "energy_above_hull_meV_per_atom": 0, "magnetic_order": "none"}, "notes_on_the_results": {"notes": ["The remaining notes are on the crystal's structure and ground state.", "Spin–orbit coupling takes the ground state's density of states at the Fermi level from 0.17 to 0.11 per eV per atom."]}, "run_times": {"this_property": ["The learned potential PET-OMat, first guess at the structure, which DFT may not use (12 atoms): 10 s on 4 vCPUs (Intel Xeon).", "The learned potential PET-OMat, screening and relaxations of candidate slabs, 3 runs (at most 112 atoms): from 34 s (1 face) to 6.2 min (14 faces) on 16 vCPUs, summing to 7.7 min.", "r²SCAN relaxation in a fixed cell, 3 runs (24 atoms, 36 k-points, cell with vacuum): from 44 s (6 steps) to 58 s (5 steps) on 16 vCPUs (AMD EPYC), summing to 2.5 min.", "r²SCAN single point, 6 runs: from 25 s (12 atoms, 704 k-points) to 48 s (24 atoms, 64 k-points, cell with vacuum) on 16 vCPUs (AMD EPYC), summing to 3.2 min.", "Together these used 3.6 vCPU-hours.", "These runs were for 3 cuts of its faces together."]}}